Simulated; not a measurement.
{"formula": "CeRuH5", "space_group": "Immm", "property": "orbital make-up of the electronic states", "method": {"name": "r²SCAN, with Löwdin's projections of the states", "program": "our DFT code", "known_error": "In our tests on 61 crystals, our DFT code and VASP agreed within 0.05 eV on a centre and 1 point on a share nine times in ten, but another choice of orbitals often changes a share by 10 to 60% of itself, and typically moves a centre by 0.1 eV, or by 0.3 for an early metal's d and 0.7 for a metal's p."}, "notes": ["Our DFT code projects the states on free atoms' orbitals, made orthogonal by Löwdin's method, and our own script averages over energy, so counts and shares are approximate.", "A shell's centre is the mean energy of the middle 80% of its filled states, over all its element's atoms, and its marks are the means around their 10% and 90% points. Its count includes its share of the bonds, so a formally empty shell has one too.", "Energies are from the Fermi level, and states are counted down to −12 eV, or −17 for Ce 5d. A shell may have gaps between its marks, so its centre is a mean and needn't be a level. Weight in a distant band can pull a mark far out, and the centre too.", "Densities of states are of both spins, and are converged to about 5%, except beside narrow peaks and in dips. Those at the Fermi level are averaged over about 0.1 eV, so beside a steep edge they take in its tail.", "The rest of the states lies in shells that aren't named, such as most elements' outer s, or in no orbital, as between the atoms. Most metals' empty p shells aren't projected on, so their neighbours' counts and shares take in part of that weight.", "The d shell of Ce is wide enough to take in part of the neighbours' states, so its weight in the filled states and at the Fermi level can be too high.", "These states are calculated without spin–orbit coupling, which would split Ce 4f.", "The remaining notes are on the crystal's structure and ground state.", "The crystal lies 48 meV per atom above another structure of this formula, one built by analogy with a form of CeCoH₅, in space group Cc.", "r²SCAN leaves the 4f electron of trivalent Ce at the Fermi level, which can make an insulator a metal. A partly filled 4f shell has several states in r²SCAN, and a calculation can end in one that is up to 0.1 eV per atom above the lowest.", "r²SCAN can give a metal moments that are too large, or that the real one lacks, and can choose the wrong order."], "caution": "The crystal's structure or ground state is in some doubt; see the notes after the results.", "structure": {"cell": {"a": 3.72, "b": 4.991, "c": 6.879}, "sites": [["Ce", "2a", 0, 0, 0], ["Ru", "2c", 0.5, 0.5, 0], ["H", "2d", 0.5, 0, 0.5], ["H", "8l", 0, 0.2497, 0.3343]], "relaxed_in": "r²SCAN", "starting_structure": "a calculated one from the Alexandria database"}, "values": {"filled_shells": {"Ce 5d": {"electrons_per_atom": 1.8, "centre_eV": -3.97, "lower_mark_eV": -6.2, "upper_mark_eV": -1.7}, "Ce 4f": {"electrons_per_atom": 1.1, "centre_eV": -0.44, "lower_mark_eV": -2.7, "upper_mark_eV": 0.0}, "Ru 4d": {"electrons_per_atom": 7.4, "centre_eV": -2.31, "lower_mark_eV": -5.8, "upper_mark_eV": -1.0}, "H 1s": {"electrons_per_atom": 1.1, "centre_eV": -4.53, "lower_mark_eV": -6.5, "upper_mark_eV": -2.2}}, "states_at_the_fermi_level_per_eV_per_atom": 0.48, "mean_states_per_eV_per_atom_in_ranges_from_the_fermi_level": {"−1.5 to 0 eV": 0.39, "−0.3 to 0 eV": 0.46, "0 to 0.3 eV": 0.18, "0 to 1.5 eV": 0.56}, "shares_at_the_fermi_level_percent": {"Ce 4f": 87, "Ru 4d": 9, "Ce 5d": 1, "H 1s": 1, "the rest": 1}, "states_at_the_fermi_level_per_eV_per_atom_of_its_element": {"Ce 5d": 0.036, "Ce 4f": 2.95, "Ru 4d": 0.32, "H 1s": 0.007}}, "ground_state": {"method": "r²SCAN", "program": "our DFT code", "energy_above_hull_meV_per_atom": 48, "magnetic_order": "ferrimagnetic", "kind_of_order_is_decided_in_this_method": false}, "notes_on_the_results": {"notes": ["Within 1.5 eV of the Fermi level the density of states, per eV and atom and averaged over about 0.1 eV, is highest (1.94) at the upper end of that range. Unaveraged, it is under 0.002, as in a gap or a very light band, from about −0.65 to −0.25 eV.", "The remaining notes are on the crystal's structure and ground state.", "The magnetic order is undecided, since the lowest states are too close to rank with confidence."]}, "run_times": {"this_property": ["Our DFT code, r²SCAN single point with density of states, 2 runs (28 atoms, 1,764-point k-mesh for the density of states, spin-polarised): 6.1 min (320 k-points) and 10 min (1,008 k-points) on 32 vCPUs (AMD EPYC).", "Our DFT code, r²SCAN single point with density of states, with its SCF unconverged (28 atoms, 1,008 k-points, 1,764-point k-mesh for the density of states, spin-polarised): 13 min on 16 vCPUs (AMD EPYC).", "Together these used 12 vCPU-hours."]}}